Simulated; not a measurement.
{"formula": "Zr5MnFe4", "space_group": "P4/mmm", "property": "magnetocrystalline anisotropy and orbital moments", "method": {"name": "r²SCAN with spin–orbit coupling, in the projected form, by second variation, summed by tetrahedra", "program": "dft", "known_error": "On 20 ferromagnetic metals in our tests, given their measured structures and orders, it had the measured easy direction for 16 and the anisotropy constant within a factor of two for 10, but another order can reverse its sign. r²SCAN has no unique form for spins that can tilt. On 60 random magnets with small cells, in the DFT code but with smearing, older PAW data and coarser k-meshes, the spin–orbit part in its multicollinear form, which we trust less, differed from the projected form's by a median of 21%, and had the other sign for 6. In the projected form, second variation came within 10% of self-consistent runs for 56 of the 58 of those that had both."}, "notes": ["The anisotropy is for 0 K, and includes the dipolar energy. We haven't tested the orbital moments against measurements.", "The remaining notes are on the crystal's structure and ground state.", "r²SCAN puts the magnetic metals Cr, Fe and Co too low in energy beside many of their compounds, so one that has been made can seem unstable, most of all where that element is among its competing phases.", "r²SCAN can give a metal moments that are too large, or that the real one lacks, and can choose the wrong order."], "caution": "The crystal's structure or ground state is in some doubt; see the notes after the results.", "structure": {"cell": {"a": 3.196, "c": 16.423}, "sites": [["Zr", "1a", 0, 0, 0], ["Zr", "2g", 0, 0, 0.1938], ["Zr", "2g", 0, 0, 0.387], ["Mn", "1d", 0.5, 0.5, 0.5], ["Fe", "2h", 0.5, 0.5, 0.098], ["Fe", "2h", 0.5, 0.5, 0.2946]], "relaxed_in": "r²SCAN", "starting_structure": "a guess, made by putting other elements into a known structure and scaling its cell"}, "values": {"anisotropy_constant_MJ_per_m3": 0.19, "anisotropy_energy_meV_per_magnetic_atom": 0.039, "easy_axis": "c", "hard_axis": "b", "direction_is_clear_of_the_k_point_error": true, "orbital_moments_μB": {"spins along c": {"Mn": -0.003, "Fe1": 0.024, "Fe2": 0.03}, "spins along a": {"Mn": -0.006, "Fe1": 0.024, "Fe2": 0.025}}}, "ground_state": {"method": "r²SCAN", "program": "dft", "energy_above_hull_meV_per_atom": 121, "magnetic_order": "antiferromagnetic", "kind_of_order_is_decided_in_this_method": false}, "notes_on_the_results": {"notes": ["In the calculated order, spins are opposed in half of the Fe1–Fe1 pairs at 3.20 Å and in half of the Fe2–Fe2 pairs at 3.20 Å. An element's sites are numbered as they come in the structure. The real crystal's pattern can be another.", "Spin–orbit coupling is added to the collinear state by second variation. In r²SCAN the spin moments within atomic spheres are Mn ±3.68, Fe1 ±1.55, Fe2 ±1.64 μB. The magnetic atoms are taken to be those of Mn, Fe1 and Fe2.", "The easiest direction is c. Spins along a cost 0.0391 meV per magnetic atom more, and along b, the hardest, 0.0825. The barrier between the first two is K = 0.187 MJ/m³, to within about 0.014 from the k-points and how they are summed. The order has less symmetry than the crystal, and this is for the domain whose spins are reversed by the shortest step along b and kept by that along a.", "In meV per magnetic atom, the energy along a less that along c is made of +0.047 from spin–orbit coupling in second variation with smearing, −0.004 from removing the smearing and −0.004 from the dipolar fields between the atoms (without a sample's shape). Half the change in each element's spin–orbit energy is Zr +0.016, Mn +0.014, Fe +0.017. That splits what two elements cause together equally between them, and would add up to the first part if second order were exact.", "Orbital moments are means over a site's atoms, projected on orthogonalised (Löwdin) atomic orbitals, in second variation, and positive where parallel to the atom's spin.", "The dipolar part is summed over the spin density of the run without spin–orbit coupling. It leaves out each atom's field on itself, taking an atom to be all the points that lie nearest to it.", "In its projected form, r²SCAN sees the spin density only along the direction that is being tested, so a tilt of the spins away from that direction has no exchange field.", "The finest k-mesh has 960 points. The directions' energies are summed on it by tetrahedra, which have no smearing but converge more slowly with the k-mesh. The density, the spin and orbital moments and the elements' shares have a Gaussian smearing of 0.1 eV. The PAW data and the cutoff, of 561 eV, are the defaults of the DFT code.", "The remaining notes are on the crystal's structure and ground state.", "The magnetic order is undecided, since the lowest states are too close to rank with confidence.", "In its magnetic order, a distortion strains the crystal by up to 1.3%, which is averaged out in the structure that is given."]}, "run_times": {"this_property": ["r²SCAN single point (20 atoms, 120 k-points, spin-polarised): 60 s on 8 vCPUs (Intel Xeon).", "NumPy and SciPy, dipolar sum over the spin density: 15 s on 8 vCPUs (Intel Xeon).", "r²SCAN single point with force-theorem magnetic anisotropy, continued from the converged state (20 atoms, 120 k-points, 960-point k-mesh for the non-self-consistent bands, spin-polarised): 9.6 min on 8 vCPUs (Intel Xeon).", "Together these used 87 vCPU-minutes."]}}